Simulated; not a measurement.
{"formula": "Cs3CaIn2Br9", "space_group": "P-3m1", "property": "optical response and colour of a metal", "method": {"name": "r²SCAN+rVV10", "program": "dft", "known_error": "In our tests on 21 metals, its reflectance near 633 nm missed the measured one by 4 percentage points in the median, but by 19 to 28 in copper, TiN and AuAl₂, and in an earlier test by 38 in VN."}, "notes": ["The spectrum is that of independent particles, without local fields or spin–orbit coupling. The free electrons' damping isn't calculated, but taken as 0.1 eV. The transitions between bands are smeared by 0.1 eV, and their lifetimes, which would smooth peaks and dips, are left out.", "A reflectance is a flat surface's at normal incidence, and the colour is that of its mirror reflection in daylight. They and ε are means over polarisations. The film is free-standing and has that mean ε, and the sunlight is AM1.5G. The sphere is far smaller than the wavelength, and a value for a range is a mean over photon energy."], "caution": "Some of these results are doubtful; see the notes after them.", "structure": {"cell": {"a": 7.999, "c": 9.778}, "sites": [["Cs", "1a", 0, 0, 0], ["Cs", "2d", "1/3", "2/3", 0.3359], ["Ca", "1b", 0, 0, 0.5], ["In", "2d", "1/3", "2/3", 0.8402], ["Br", "3e", 0.5, 0, 0], ["Br", "6i", 0.1684, 0.8316, 0.6655]], "relaxed_in": "r²SCAN+rVV10", "starting_structure": "a calculated one from the Alexandria database"}, "values": {"unscreened_plasma_energy_of_free_electrons_eV": null, "polarisation_of_plasmon_and_onset": "none, as they are those of the mean ε", "lowest_plasmon_eV": null, "interband_onset_eV": null, "reflectance_percent": {"450 nm": 9, "550 nm": 6, "633 nm": 8, "650 nm": 8}, "permittivity_at_633_nm": {"ε1": 2.4, "ε2": 0.95}, "interband_ε2": {"0.5 eV": 11, "0.75 eV": 8.4, "1 eV": 3.8, "1.25 eV": 1.6, "1.5 eV": 1.1, "2 eV": 0.85, "3 eV": 0.06, "5 eV": 1.6}, "colour_CIELAB": {"L*": 31, "a*": 5, "b*": -8, "C*": 10}, "sunlight_absorbed_by_an_opaque_piece_percent": 83, "daylight_through_a_10_nm_film_percent": 95, "width_of_hyperbolic_range_eV": 0.0, "absorption_of_a_small_sphere_in_water_um2_per_um3": {"400 to 700 nm": 1.9, "700 to 1350 nm": 11}, "mean_interband_ε2_from_800_to_2500_nm": 4.8}, "ground_state": {"method": "r²SCAN+rVV10", "program": "dft", "energy_above_hull_meV_per_atom": 45, "magnetic_order": "none"}, "notes_on_the_results": {"notes": ["In this method it is a semimetal, whose few free carriers depend on how the Fermi level is smeared. Their plasma energy comes out about 0.4 eV (0.5 across c and 0.1 along c), which is too rough to count as a value, and the plasmon gets none either.", "Up to 8 eV, the mean ε₂ of the transitions between bands has local peaks of 2.1 at 4.6 eV and 4.7 at 6.8 eV. It is already over 1 at 0.3 eV, the lowest energy that is looked at, so no onset is given. But it falls under 1 higher up. Counting only energies below 5 eV, it stays there longest from 1.93 eV, and that stretch ends at 3.49 eV.", "At 633 nm, by axis, ε is 2.4 + 0.04i across c and 2.3 + 2.8i along c. Depending on the polarisation, it reflects 5% across c and 15% along c, a contrast of 10 points.", "Between 0.5 and 5 eV, a small sphere of it in water absorbs with its most prominent peak at 1.10 eV, where its cross-section for each volume is 28 μm² per μm³ and ε is −2.3 + 2.3i for the polarisation that absorbs most. The sphere's plasmon needs ε₁ near −3.5 and a small ε₂.", "From 0.65 eV to 1.34 eV, ε₁ is negative for one polarisation and positive for another. But to count as hyperbolic it has to be larger in size than ε₂ in both, and no such range is 0.05 eV wide. Within that stretch it comes nearest at 1.12 eV, where ε is −2.1 + 2.1i across c and 4.3 + 2.7i along c.", "The remaining notes are on the crystal's structure and ground state.", "The ground state's bands, in r²SCAN+rVV10, touch or overlap only slightly, and that functional can close a real gap."]}, "run_times": {"this_property": ["r²SCAN+rVV10 single point with independent-particle optics (15 atoms, 100 k-points, 211 bands, k·p interpolation between the k-points): 54 s on 16 vCPUs (Intel Xeon)."]}}